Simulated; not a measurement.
{"formula": "LiRhF6", "space_group": "R-3", "property": "electric field gradients and quadrupole couplings", "method": {"name": "r²SCAN", "program": "dft", "known_error": "In our tests on 74 crystals, none a known magnet or with a U, 83 quadrupole couplings lay typically 10% from the measured ones, but small ones can be far off, and in four salts with nearly degenerate d orbitals Fe's Mössbauer splittings were mostly 1.6 to 3 times too large."}, "notes": ["The gradients are for atoms at rest. Vzz is the tensor's principal value of largest size. A coupling is the size of eQVzz/h, for the isotope's tabulated quadrupole moment Q (Stone, IAEA, INDC(NDS)-0833, 2021).", "The remaining notes are on the crystal's structure and ground state.", "r²SCAN can choose the wrong magnetic order, or give one to a crystal that really has none."], "caution": "Some of these results are doubtful; see the notes after them.", "values": {"sites": {"Li": {"Vzz_1e21_V_per_m2": -0.049, "asymmetry": 0.82, "Vzz_axis": "at 17° to its shortest bond (to F)", "isotope": "7Li", "quadrupole_coupling_size_MHz": 0.047, "highest_NQR_line_MHz": 0.026}, "Rh": {"Vzz_1e21_V_per_m2": 23.3, "asymmetry": 0.29}, "F": {"Vzz_1e21_V_per_m2": 18.3, "asymmetry": 0.46}}}, "structure": {"cell": {"a": 4.96, "c": 13.51}, "sites": [["Li", "3a", 0, 0, 0], ["Rh", "3b", 0, 0, 0.5], ["F", "18f", 0.0154, 0.3741, 0.2472]], "relaxed_in": "r²SCAN", "starting_structure": "a measured one from the Crystallography Open Database"}, "ground_state": {"method": "r²SCAN", "program": "dft", "energy_above_hull_meV_per_atom": 0, "magnetic_order": "antiferromagnetic"}, "notes_on_the_results": {"notes": ["The gradients are those of the magnetic state, whose order, uneven filling of the orbitals or slight distortion can give a site a gradient or an asymmetry that the structure's symmetry forbids. Where it makes a site's atoms differ, the largest is given. Vzz runs from +17.0 to +18.3 at F. An NQR line leaves out the hyperfine field of that order, which would split it.", "Where the asymmetry is near 1, Vzz's sign and axis say little.", "The remaining notes are on the crystal's structure and ground state.", "In its magnetic order, a distortion strains the crystal by up to 0.8% and shifts atoms by up to 0.02 Å, which is averaged out in the structure that is given.", "Without a U, the gap in r²SCAN of a compound with moments on an open d shell can be several times too narrow.", "The ground state leaves out spin–orbit coupling, which is strong on Rh, and can change or remove the moments, and with them the order and any gap."]}, "run_times": {"this_property": ["r²SCAN single point with electric field gradients (16 atoms, 256 k-points, spin-polarised): 29 s on 16 vCPUs (AMD EPYC)."]}}